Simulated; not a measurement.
{"material": "amorphous Ga₂O₃", "defect": "electrons trapped by the film itself, singly and as a closed-shell pair", "method": "These results are calculated by density functional theory, in the hybrid HSE06 unless a key names another functional. The film is modelled by 6 periodic cells, with no surface, which were chosen from 8 for a low energy and a wide gap. First the learned potential PET-MAD-S 1.6 quenched them from the melt at about 50 K/ps, with springs to keep hot anions from pairing. r²SCAN then aged each by keeping whichever of over 100 local disturbances lowered it, and r²SCAN+rVV10 relaxed it to zero stress. Plain r²SCAN then relaxed its atoms once more. Each site is one cell, with the deepest trap that was found in it at each charge. A pair can lie elsewhere than a single carrier, or switch several bonds, so U needn't be one trap's. Our plane-wave PAW DFT code relaxed each charge at fixed volume and spin, first in r²SCAN (500 eV) from distorted starts and from the neighbouring charges' structures, and then in HSE06 (450 eV) from the best of those, at the k-point (¼, ¼, ¼), with Γ too for the band edges. Spin–orbit coupling and zero-point motion are left out. Charged cells have Kumagai and Oba's correction, and vertical levels that of Gake et al., both in our own code, with the film's dielectric constants from perturbation theory in r²SCAN, at Γ in one to three of its cells.", "known_error": "In our tests, mostly on vacancies, H and main-group guests in oxides and nitrides, a site's thermodynamic level in HSE06 moved by 0.05 eV in VASP at the same structures (root mean square), by 0.2 in a cell four times as large, and by 0.2 with 60% more starts, which moved a mean of six sites by 0.1. Most hardly moved, and a few by 1 eV or more. Those starts moved HSE06's vertical levels by 0.4 eV, and formation energies in both HSE06 and r²SCAN by 0.2, apart from two sites in Si₃N₄. Where we compared them, HSE06's gaps of such cells lay from about 1.5 eV under measured ones (SiO₂ and AlN) to about 1 over (Nb₂O₅), so whether a level near an edge is in a real film's gap isn't settled.", "check_against_measurements": "In HSE06, eleven vertical levels in amorphous oxides were 0.9 eV from measured absorption, photoemission and detrapping energies (root mean square), which misses our bar of 0.6, though an absorption also has the attraction that these leave out. The error in a change was 1.2 eV, against 2.1 for predicting none. HSE06's thermodynamic levels in two silicate glasses failed against redox potentials in melts: under 80% of pairs were in order, and changes were worse than predicting none. A melt compensates each charge and these cells don't, and the errors follow the defect's charge, by about 1 eV for each unit.", "definitions": "A level is the Fermi level at which two relaxed charges are equal in energy, whatever barrier lies between them. A vertical level keeps the atoms of its first charge, and has no attraction between electron and hole. Each method's edges are its own highest filled and lowest empty levels of the same cell with nothing added. They can be tail states, and they and the film's own traps can lie on the miscoordinated atoms that a fast quench leaves. U is the level at which a charge gains an electron less that at which it loses one. A carrier counts as spread if under about half of it lies in a sphere of 15 atoms' volume. So small a cell can't hold a shallow, hydrogen-like state. A state with no unpaired electron is spin-restricted. Each method has its own state of each charge, which is the lowest that it found, except that one with a spread carrier has to be 0.7 eV lower to count. Charges that weren't tried can be lower, as the film itself can trap further carriers. A bond is any contact within 0.45 Å of the covalent radii's sum that no third atom bridges at over 80°. An atom's spin or share is that in its Voronoi cell.", "charges_tried": ["0", "−1", "−2"], "site": "3 of 6", "the_host_cells_atoms_by_number_of_bonds_in_r2scan": {"Ga": {"4": 22, "5": 18, "6": 2}, "O": {"2": 3, "3": 56, "4": 4}}, "structure_before_relaxing_made_from_the_r2scan_host": {"lattice_angstrom": [[10.806, -0.07, -0.035], [-0.07, 10.583, -0.112], [-0.035, -0.112, 10.745]], "positions_angstrom": {"Ga1": [9.25, 9.66, 7.67], "Ga2": [9.23, 6.94, 7.1], "Ga3": [9.33, 4.71, 9.43], "Ga4": [7.07, 9.95, 10.01], "Ga5": [5.19, 6.93, 9.35], "Ga6": [2.98, 9.05, 2.95], "Ga7": [3.52, 6.32, 3.69], "Ga8": [4.7, 2.98, 5.58], "Ga9": [5.3, 7.41, 1.64], "Ga10": [4.58, 8.32, 5.96], "Ga11": [6.98, 2.64, 0.25], "Ga12": [6.96, 1.22, 7.16], "Ga13": [1.47, 4.55, 2.58], "Ga14": [0.19, 9.32, 2.29], "Ga15": [6.44, 6.15, 4.71], "Ga16": [2.56, 6.43, 0.53], "Ga17": [10.35, 1.29, 6.19], "Ga18": [8.07, 5.56, 0.99], "Ga19": [10.37, 1.89, 3.12], "Ga20": [6.03, 4.12, 8.46], "Ga21": [1.74, 10.31, -0.12], "Ga22": [2.32, 7.9, 8.3], "Ga23": [1.24, 3.4, 8.19], "Ga24": [3.61, 5.46, 6.91], "Ga25": [7.68, 8.98, 5.11], "Ga26": [8.5, 3.92, 6.48], "Ga27": [1.06, 5.81, 5.72], "Ga28": [9.66, 6.29, 3.71], "Ga29": [7.96, 0.65, 2.39], "Ga30": [4.7, 3.48, 2.39], "Ga31": [4.65, 10.1, 8.8], "Ga32": [5.39, 0.29, 4.36], "Ga33": [8.11, 8.37, 2.28], "Ga34": [7.47, 3.68, 3.42], "Ga35": [2.36, 1.11, 4.75], "Ga36": [1.15, 9.05, 5.66], "Ga37": [2.24, 0.47, 7.78], "Ga38": [9.81, 0.41, 0.25], "Ga39": [1.0, 3.13, 0.18], "Ga40": [4.85, 0.37, 1.41], "Ga41": [10.54, 7.56, 10.1], "Ga42": [3.93, 2.06, 10.05], "O43": [7.3, 3.02, 7.6], "O44": [4.03, 2.16, 1.29], "O45": [7.8, 7.31, 4.15], "O46": [8.97, 5.25, 7.72], "O47": [2.43, 10.4, 5.97], "O48": [5.88, 9.41, 5.22], "O49": [7.6, 4.71, 5.08], "O50": [1.52, 7.55, 6.65], "O51": [6.42, -0.01, 8.35], "O52": [4.71, 4.01, 7.12], "O53": [0.65, 1.14, 10.65], "O54": [0.64, 2.98, 2.08], "O55": [6.47, 5.82, 8.82], "O56": [2.88, 5.59, 5.24], "O57": [3.67, 0.01, 10.57], "O58": [6.49, 3.72, 1.75], "O59": [2.41, 3.07, 9.69], "O60": [0.94, 1.73, 7.51], "O61": [1.57, 7.26, 9.98], "O62": [0.52, 1.32, 4.57], "O63": [8.13, 8.39, 6.76], "O64": [10.63, 9.95, 6.46], "O65": [3.3, 4.61, 2.74], "O66": [6.13, 0.89, 2.8], "O67": [9.85, 7.72, 2.46], "O68": [3.65, 0.28, 3.68], "O69": [5.66, 8.67, 9.78], "O70": [8.1, 9.8, 3.56], "O71": [9.49, 6.14, 10.61], "O72": [8.54, 1.73, 0.84], "O73": [4.73, 9.13, 1.98], "O74": [5.32, 6.62, 6.1], "O75": [4.41, 6.54, 0.26], "O76": [7.93, 4.1, 10.45], "O77": [6.15, 0.88, 0.12], "O78": [3.61, 6.48, 8.43], "O79": [10.01, 7.96, 8.4], "O80": [10.68, 3.52, 9.43], "O81": [7.88, 9.71, 0.99], "O82": [1.64, 4.89, 7.27], "O83": [8.57, 0.55, 6.6], "O84": [5.33, 6.34, 3.2], "O85": [2.98, 2.71, 5.21], "O86": [10.66, 9.24, 0.26], "O87": [1.43, 5.0, 0.78], "O88": [1.9, 9.82, 1.63], "O89": [10.09, 0.29, 2.22], "O90": [3.86, 1.15, 8.33], "O91": [1.13, 9.03, 3.87], "O92": [0.55, 5.44, 3.86], "O93": [7.11, 7.12, 1.27], "O94": [5.56, 3.56, 4.05], "O95": [5.72, 1.45, 5.79], "O96": [3.53, 8.1, 4.49], "O97": [8.68, 5.05, 2.66], "O98": [2.68, 7.2, 2.23], "O99": [8.57, 2.17, 3.53], "O100": [9.99, 3.09, 6.06], "O101": [3.92, 8.87, 7.59], "O102": [8.78, 10.36, 9.31], "O103": [1.69, 9.66, 8.81], "O104": [5.48, 3.07, 9.85], "O105": [10.1, 6.5, 5.55]}}, "gap_in_hse06_ev": 3.79, "gap_in_r2scan_ev": 2.62, "levels": [{"charges": "0/−1", "above_valence_edge_in_hse06_ev": null, "below_conduction_edge_in_hse06_ev": null, "notes_on_hse06": ["Here there is no value, as a carrier is spread over the cell at charge −1."]}, {"charges": "−1/−2", "above_valence_edge_in_hse06_ev": null, "below_conduction_edge_in_hse06_ev": null, "notes_on_hse06": ["Here there is no value, as a carrier is spread over the cell at charge −1."]}, {"charges": "0/−2", "above_valence_edge_in_hse06_ev": 4.26, "below_conduction_edge_in_hse06_ev": -0.47, "above_valence_edge_in_r2scan_ev": 3.34, "notes_on_hse06": ["Here it lies above the conduction edge, so charge −2 is at best metastable."]}], "vertical_levels": [{"from_charge": "−2", "to_charge": "−1", "above_valence_edge_in_hse06_ev": 1.44, "below_conduction_edge_in_hse06_ev": 2.35}], "states_in_hse06": [{"charge": "0", "unpaired_electrons": 0, "lowest_of_the_charges_tried_at_fermi_levels": "throughout the gap", "unpaired_electrons_tried_in_either_method": [0], "starts": {"HSE06": 1, "r²SCAN": 1}, "largest_force_ev_per_angstrom": 0.023}, {"charge": "−1", "unpaired_electrons": 1, "carriers": "some spread over the cell", "atoms_with_most_spin": [{"atom": "Ga15", "spin": 0.02, "bonds": "O at 1.84, O at 1.88, O at 1.88, O at 1.89 Å"}], "unpaired_electrons_tried_in_either_method": [1], "starts": {"HSE06": 6, "r²SCAN": 12}, "largest_force_ev_per_angstrom": 0.009}, {"charge": "−2", "unpaired_electrons": 0, "carriers": "bound", "correction_included_in_hse06_ev": 0.57, "shortest_new_or_shortened_unbridged_contacts_between_the_films_cations": ["Ga1–Ga25 at 2.49 Å"], "trapped_pairs": [{"what": "a pair of electrons", "mainly_on": [{"atom": "Ga25", "share": 0.31, "bonds": "O at 1.90, O at 1.95, O at 1.95, Ga at 2.49 Å"}, {"atom": "Ga1", "share": 0.15, "bonds": "O at 1.90, O at 1.91, O at 1.98, O at 2.07, Ga at 2.49 Å"}]}], "unpaired_electrons_tried_in_either_method": [0], "starts": {"HSE06": 1, "r²SCAN": 25}, "largest_force_ev_per_angstrom": 0.007, "relaxed_positions_of_atoms_that_moved_over_0.15_angstrom": {"Ga1": [9.02, 9.69, 7.33], "Ga2": [10.47, 6.74, 7.31], "Ga12": [7.0, 1.39, 7.16], "Ga13": [1.49, 4.63, 2.26], "Ga16": [2.65, 6.67, 0.54], "Ga17": [10.45, 1.46, 6.17], "Ga21": [1.85, 9.96, -0.16], "Ga22": [2.18, 7.86, 8.44], "Ga23": [1.28, 3.44, 8.38], "Ga25": [7.81, 8.99, 5.28], "Ga26": [8.66, 4.14, 6.51], "Ga27": [0.83, 4.84, 5.46], "Ga38": [9.74, 0.19, 0.19], "Ga39": [0.89, 2.7, 0.13], "Ga41": [10.13, 7.62, 9.86], "O43": [7.34, 3.21, 7.54], "O45": [7.88, 7.28, 4.35], "O46": [9.3, 5.24, 7.81], "O50": [1.31, 7.68, 6.74], "O53": [0.61, 0.83, 10.61], "O54": [0.68, 2.96, 1.92], "O56": [2.67, 5.52, 5.21], "O59": [2.38, 2.98, 9.85], "O61": [2.54, 8.07, 10.3], "O62": [0.58, 1.48, 4.51], "O63": [9.4, 8.01, 8.15], "O64": [10.59, 10.11, 6.36], "O70": [7.95, 9.75, 3.54], "O71": [9.27, 6.19, 10.67], "O75": [4.53, 6.45, 0.33], "O79": [11.43, 6.66, 8.96], "O80": [10.66, 3.42, 9.55], "O82": [1.62, 4.74, 7.21], "O83": [8.72, 1.02, 6.73], "O86": [10.64, 9.04, 0.26], "O87": [1.43, 5.36, 0.63], "O92": [0.42, 5.13, 3.64], "O100": [10.21, 3.37, 5.87], "O103": [1.54, 9.69, 8.71], "O105": [10.23, 6.11, 5.55]}}]}